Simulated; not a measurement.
{"formula": "EuZnGeS4", "space_group": "Fddd", "property": "a calculation that gave no result", "of": "relaxed structure and ground state", "method": {"name": "AM05", "program": "VASP 6.6.1", "in_general": "The crystal is relaxed with density functional theory in VASP, a plane-wave PAW code, using AM05, a GGA functional, with spin. DFT starts from a learned potential's guess (PET-MAD or PET-OMat) where that lies near the starting structure, and from the starting structure too where the guess goes far. A few collinear magnetic orders are tried wherever a moment survives, and the relaxation keeps the starting symmetry unless such an order lowers it. All this is at 0 K, for perfectly ordered crystals, without zero-point energy, spin–orbit coupling, a Hubbard U or long-range dispersion forces. VASP gives the energies, forces and stresses, and our own optimiser moves the atoms and the cell, with the stress corrected for the finite cutoff.", "caveats": ["Its measured Zn–S and Ge–S bonds are about equally long, so Zn and Ge are probably mixed in the real crystal. Here they are ordered."]}, "notes": ["Its times may leave out other runs that it had begun."], "structure": {"relaxed_in": null, "starting_structure": "a measured one from the Crystallography Open Database", "before_relaxation": {"space_group": "Fddd", "origin_choice": 2, "cell": {"a": 12.234, "b": 20.398, "c": 20.682}, "sites": [["Eu", "8a", 0.125, 0.125, 0.125], ["Eu", "8b", 0.125, 0.125, 0.625], ["Eu", "16g", 0.125, 0.125, 0.3732], ["Zn", "32h", 0.0862, 0.3041, 0.2498], ["Ge", "32h", 0.1241, 0.2625, 0.7505], ["S", "32h", 0.0007, 0, 0.9167], ["S", "32h", 0.0013, 0.2503, 0.667], ["S", "32h", 0.0044, 0.345, 0.4991], ["S", "32h", 0.0149, 0.0794, 0.7512]]}}, "notes_on_the_results": {"notes": ["It was stopped before it finished."]}, "run_times": {"this_calculation": ["The learned potential PET-OMat, first guess at the structure, which DFT may not use (56 atoms): 8 s on 4 vCPUs (Intel Xeon).", "VASP, AM05 single point, 2 runs (56 atoms, 4 k-points, spin-polarised, light settings): 31 min to 2.3 h each on 32 vCPUs (AMD EPYC).", "The learned potential PET-OMat, finite-difference Hessian to precondition DFT's relaxation, 2 runs (56 atoms): 14 to 16 s each on 4 vCPUs (Intel Xeon).", "VASP, AM05 relaxation, unfinished, 2 runs (56 atoms, spin-polarised): 5.0 h (2×2×2 k-mesh) and 10 h (16 k-points) on 32 vCPUs.", "Together these used 571 vCPU-hours."]}}